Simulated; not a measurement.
{"formula": "BiSbTeSe2", "space_group": "R3m", "property": "relaxed structure and ground state", "method": {"name": "B3LYP", "program": "dft", "in_general": "The crystal is relaxed with density functional theory in a plane-wave PAW code, using B3LYP, a hybrid functional that was fitted to molecules, with a fifth of exact exchange, with spin. DFT starts from a learned potential's guess (PET-MAD or PET-OMat) where that lies near the starting structure, and from the starting structure too where the guess goes far. A few collinear magnetic orders are tried wherever a moment survives, and the relaxation keeps the starting symmetry unless such an order lowers it. All this is at 0 K, for perfectly ordered crystals, without zero-point energy, spin–orbit coupling, a Hubbard U or long-range dispersion forces. Here r²SCAN relaxes each crystal first and searches its magnetic orders. B3LYP then relaxes it again on a coarser k-mesh, and its energy is corrected to the usual mesh by the change that r²SCAN shows between the two. In HSE06, where we tested it, that leaves an error of about 2 meV per atom in an insulator, and up to 20 in a metal. Where both functionals give a crystal no moments and a gap of over 0.15 eV, and r²SCAN shows that the coarser mesh displaces its structure, that is corrected in the same way.", "caveats": ["Spin–orbit coupling, which is left out, may narrow or close this gap. In our tests on 266 insulators with bismuth, pooled over methods from PBE and r²SCAN to hybrids and G₀W₀, it took 0.45 eV off the gap in the median, and up to 1.7.", "The real crystal has Bi and Sb mixed on one site, and Te and Se on another. This is an ordered model of it, with one element in each plane."]}, "caution": "Some of these results are doubtful; see the notes after them.", "structure": {"cell": {"a": 4.266, "c": 43.291}, "sites": [["Bi", "3a", 0, 0, 0], ["Sb", "3a", 0, 0, 0.245], ["Te", "3a", 0, 0, 0.8718], ["Se", "3a", 0, 0, 0.3684], ["Se", "3a", 0, 0, 0.6214]], "relaxed_in": "B3LYP", "starting_structure": "a calculated one, made by putting other elements into a structure from the Materials Project or the Crystallography Open Database and relaxing it with the learned potential PET-OMat", "before_relaxation": {"space_group": "R3m", "cell": {"a": 4.245, "c": 30.611}, "sites": [["Bi", "3a", 0, 0, 0], ["Sb", "3a", 0, 0, 0.2125], ["Te", "3a", 0, 0, 0.8232], ["Se", "3a", 0, 0, 0.3838], ["Se", "3a", 0, 0, 0.6046]]}}, "values": {"volume_Å3_per_atom": 45.49, "density_g_per_cm3": 4.5, "band_gap_eV": 1.52, "least_direct_gap_eV": 1.93, "magnetic_order": "none"}, "notes_on_the_results": {"notes": ["Relaxed BiSbTeSe₂: space group R3m, 5 atoms in the primitive cell, 45.49 Å³ per atom, 4.50 g/cm³", "Neighbours: Bi has 6 Se (3 at 2.89 and 3 at 3.15 Å) [BiSe₆ octahedron, angles 85 to 95°]. Sb has 3 Te at 3.01 Å and 3 Se at 3.09 Å [SbTe₃Se₃ octahedron]. Te has 3 Sb at 3.01 Å. Se1 has 3 Bi at 2.89 Å. Se2 has 3 Sb at 3.09 Å and 3 Bi at 3.15 Å.", "The strongest bonds, judged by their lengths, form layers, and the shortest contact between those is Te–Se at 7.76 Å.", "Elemental Sb couldn't be calculated in B3LYP, so there is no formation energy.", "Magnetism: no moments.", "r²SCAN had relaxed the crystal to 31.17 Å³ per atom.", "Band gap (B3LYP): 1.52 eV, indirect, from a point near k = (0.12, 0.12, 1.5) to Γ. The least direct gap is 1.93 eV, at Γ. Spin–orbit coupling, which is left out, may narrow or close this gap. In our tests on 266 insulators with bismuth, pooled over methods from PBE and r²SCAN to hybrids and G₀W₀, it took 0.45 eV off the gap in the median, and up to 1.7. On this structure r²SCAN's gap is 0.92 eV, and its least direct gap is 1.32 eV. Here k is in the reciprocal axes of the conventional cell."], "on_the_method": {"caveats": ["Its layers, chains or molecules are all but unbound in this functional, so its volume probably depends on where the relaxation stopped."]}}, "run_times": {"this_calculation": ["r²SCAN single point, 3 runs (5 atoms): from 6 s (49 k-points) to 13 s (200 k-points) on 4 vCPUs (AMD EPYC), summing to 30 s.", "r²SCAN relaxation, 2 runs (5 atoms): 21 s (121 k-points, 8 steps) and 31 s (338 k-points, 7 steps) on 4 vCPUs (AMD EPYC).", "B3LYP relaxation, 2 runs (5 atoms): 42 s (49 k-points, 4 steps) and 2.5 min (64 k-points, 16 steps) on 16 vCPUs (Intel Xeon).", "r²SCAN single point with band energies, 3 runs (5 atoms, 121 k-points): from 9 s (bands at 23 k-points) to 17 s (bands at 89 k-points) on 4 vCPUs (AMD EPYC), summing to 39 s.", "B3LYP single point (5 atoms, 100 k-points): 22 s on 16 vCPUs (Intel Xeon).", "B3LYP single point with band energies (5 atoms, 100 k-points, bands at 2 k-points): 37 s on 16 vCPUs (AMD EPYC).", "Together these used 76 vCPU-minutes."]}}